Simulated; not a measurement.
{"title": "Cl₂ breaking its Cl–Cl bond, on bare β-Mo₂N(001)", "sort": "an etchant's dissociation", "process": "chemical etching, by neutral molecules or atoms in a vacuum, with no ions, light or solvent", "equation": "the surface + Cl₂(g) → 2 Cl (each on 2 Mo)", "notation": "A star marks an atom that is bound to the rest of the solid, a dot a dangling bond, and (g) one molecule or atom in the gas.", "surface": "bare β-Mo₂N(001).", "molecules": ["Cl₂, chlorine"], "series": [{"series": "A molecule breaks one of its bonds on a bare surface (the surface: bare β-Mo₂N(001))", "what_changes": "the etchant", "here": "Cl₂"}, {"series": "A molecule breaks one of its bonds on a bare surface (the etchant: Cl₂)", "what_changes": "the surface and its site", "here": "bare β-Mo₂N(001)"}], "method": {"slab": "The slab was cut from the bulk crystal, with 4 atomic layers. The lowest 2 are held at the bulk's places. The best arrangements from annealing with the learned potential PET-MAD-S were at most 0.01 eV lower in DFT. For this record DFT relaxed all but the 48 held atoms of the slab's 96 (Mo₆₄N₃₂), in a periodic cell of 12.01 by 12.01 Å at 90° (1.44 nm²) that is 25 Å high.", "dft": "Plane-wave PAW DFT, with a cutoff of 510 eV (around which the plane waves fade out), a 3×3 mesh of k-points centred on Γ, Gaussian smearing of 0.2 eV and a dipole correction. Each gas is one molecule in a box, at the same cutoff. Structures were converged on r²SCAN+rVV10's own forces, to 0.03 eV/Å unless a doubt says otherwise, by our optimiser, in which a learned potential only chooses the next point. Each energy is then a single point with a search for lower electronic states, magnetic ones included. The values in rev-vdW-DF2 and RPBE are such single points on r²SCAN+rVV10's structures, and not those methods' own minima or saddles. RPBE has no dispersion term, so can put a state that dispersion binds, as it does a large adsorbed molecule, far too high.", "search": "Paths were searched with the potential PET-MAD (PET-MAD-S 1.6, learned from r²SCAN without spin), with D3(BJ) added. From 6 choices of reacting atoms it relaxed 80 poses with the bonds half made, tried to climb from 16 of them to saddles, and drove the bonds from 10 other starts, and found 10 paths, repeats included. The choices were of these sorts: with only Cl drawn to Mo; with Cl drawn to Mo and Cl to N; with Cl drawn to Mo and Cl to Mo. One of the lowest paths was then tried in DFT. A lower path, or another reaction altogether, may exist. Any barrier between the gas and the path's start wasn't searched for in DFT. Beside those counts, a second search from 40 new starts, with another learned potential, offered DFT no further path. The lowest product was sought from poses of the whole gas, and then by 370 relaxations in another learned potential, with the fragments set down at random sites or as in like cases' products. DFT relaxed 4 of the forms that those searches gave. The times that are listed leave out those searches' runs on the potentials.", "zero_point_terms": "They are harmonic, from the vibrations of 7 atoms at and around the reacting bonds, with all the others held."}, "known_errors": ["This sort of step hasn't been checked against measurements. Where 17 saddles from the same search were set against experiments, mostly for small molecules on silicon and metals, r²SCAN+rVV10's energy from the gas was off by 0.38 eV on average (70% of their mean size), and too low in 16. In a related check of 14 measured bonds of H, O, Cl and I atoms to metals, r²SCAN+rVV10 overbound by a mean 12% (28% in the four with a halogen), where RPBE erred by 5%.", "In a random 44 steps with a whole barrier, a harder search from another seed moved that by a mean 0.04 eV (3%), and lowered no highest saddle by over 0.05 eV, but in two it found only a barrier 0.3 or 0.5 eV (5 or 48%) higher. Of eight with a partial or stray path, it lowered one by 1.05 eV (75% of those barriers' mean). Of 11 with no barrier, it gave a saddle in one. ", "Energies are electronic ones, extrapolated to no smearing, with no zero-point, thermal or entropy terms and no spin–orbit coupling. They hold for this slab and coverage, and the slab's size wasn't varied for this case."], "doubts": ["Some of these results are doubtful; see the notes after them."], "reacting_bonds": {"mechanism_searched": "One Cl–Cl bond parts. The halves were drawn towards open atoms of the surface, but are free to end anywhere, or to part further.", "site_and_mechanism": "with only Cl drawn to Mo", "bonds_to_break": ["Cl97–Cl98"], "pairs_that_the_search_drew_together": ["Mo73–Cl97"]}, "outcome": "No barrier was found along this path. DFT followed it downhill to the reacted state. It starts 0.64 eV below the reactants apart, with the gas's nearest atom 3.8 Å from one of the surface's. The lowest product found is another form of 2 Cl (each on 2 Mo).", "values": [{"quantity": "barrier from the path's start to its end", "definition": "No saddle was found, in r²SCAN+rVV10. The other methods didn't test that.", "eV": {"r²SCAN+rVV10": 0.0}}, {"quantity": "reaction energy", "definition": "The energy of the path's end less that of the reactants apart. It's negative where the step releases energy. The product is the minimum in which this path ends, and may not be the lowest.", "eV": {"r²SCAN+rVV10": -6.0, "rev-vdW-DF2": -5.43, "RPBE": -4.49}, "agreement": "The slab's 2 methods with dispersion agree on the sign, and span 0.57 eV, or 10% of r²SCAN+rVV10's value. RPBE, without dispersion, has the same sign as r²SCAN+rVV10.", "zero_point_term_to_add_eV": {"r²SCAN+rVV10": 0.03}}, {"quantity": "reaction energy to the lowest product found", "definition": "The energy of the same bond's splitting, to the lowest product of a separate search over sites and conformers, which a learned potential proposed and DFT relaxed. No path to that product was calculated. This case's series take this value. In it Cl97 is bonded to Mo89 and Mo75; Cl98 is bonded to Mo96 and Mo80.", "eV": {"r²SCAN+rVV10": -6.12, "rev-vdW-DF2": -5.52, "RPBE": -4.6}, "agreement": "The slab's 2 methods with dispersion agree on the sign, and span 0.60 eV, or 10% of r²SCAN+rVV10's value. RPBE, without dispersion, has the same sign as r²SCAN+rVV10."}], "notes": ["In rev-vdW-DF2 the atoms' moments differ much from r²SCAN+rVV10's in the surface before the step and the path's end.", "In RPBE the atoms' moments differ much from r²SCAN+rVV10's in the surface before the step and the path's end."], "states": {"about": "All of these are r²SCAN+rVV10's, unless a key names another method. An atom's number is its place in the cell, and a bonded neighbour is any atom within about 1.3 times the sum of the covalent radii, which at a saddle can be a mere contact. Energies count from the surface before the step, with any arriving gas far away. Atoms' moments are Hirshfeld's. Where a molecule has no bound empty level, its LUMO is a state of its box. A d band's centre is taken from 10 eV below the Fermi level to 5 eV above. The dipole is the whole cell's, and is positive where its positive end is on top.", "in_order": [{"state": "the surface before the step", "is": "a minimum", "bonded_neighbours_Å": {"Mo73": "N82 2.16, N85 2.16, Mo66 2.69, Mo65 2.69"}, "bader_charges_e": {"Mo73": 0.62}, "moments_muB": {"cell": 0.0, "Mo73": 0.02}, "work_function_eV": 3.78, "d_band_centres_from_the_fermi_level_eV": {"Mo73": -0.56}, "cell's_moment_by_method_muB": {"r²SCAN+rVV10": 0.0, "rev-vdW-DF2": 0.0, "RPBE": 0.0}, "dipole_e_Å": 0.29}, {"state": "the arriving gas", "is": "a molecule of Cl₂", "lengths_Å": {"Cl97–Cl98": 1.99}, "bonded_neighbours_Å": {"Cl97": "Cl98 1.99", "Cl98": "Cl97 1.99"}, "bader_charges_e": {"Cl97": 0.0, "Cl98": 0.0}, "homo_lumo_gap_eV": {"r²SCAN+rVV10": 3.47}}, {"state": "the path's start", "is": "no minimum, but the point from which DFT's free relaxation began, as the potential's search placed it", "energy_eV": -0.64, "lengths_Å": {"Cl97–Cl98": 2.28, "Mo73–Cl97": 3.77}}, {"state": "the path's end", "is": "a minimum", "energy_eV": -6.0, "lengths_Å": {"Cl97–Cl98": 4.23, "Mo73–Cl97": 3.54}, "bonded_neighbours_Å": {"Mo73": "N85 2.15, N82 2.20, Cl98 2.59, Mo65 2.60, Mo66 2.81", "Cl97": "Mo90 2.57, Mo74 2.57", "Cl98": "Mo89 2.55, Mo73 2.59"}, "bader_charges_e": {"Mo73": 0.84, "Cl97": -0.64, "Cl98": -0.64, "sum over the atoms from the gas": -1.29}, "moments_muB": {"cell": 0.1, "Mo73": 0.03, "Cl97": 0.0, "Cl98": 0.0}, "work_function_eV": 4.23, "dipole_e_Å": -0.07, "other_bonds_since_the_reactants": "Mo73–Cl98, Mo74–Cl97, Mo89–Cl98 and Mo90–Cl97 formed"}]}, "structures": {"about": "Positions in Å of the reacting groups and the atoms that hold them, with the vacuum along +z. The minima and saddles are r²SCAN+rVV10's. The slab is periodic in its plane, so two bonded atoms may be printed a cell apart.", "the path's start": "Mo65 3.01 0.01 10.32; Mo66 6.00 3.00 10.32; Mo73 4.52 1.51 12.02; Mo74 7.51 4.51 11.97; N82 3.00 3.01 12.35; N85 6.01 -0.01 12.35; Mo89 4.50 -1.51 12.07; Mo90 7.50 1.51 12.08; Cl97 5.51 2.44 15.53; Cl98 5.13 1.12 17.35", "the path's end": "Mo65 3.01 0.02 10.29; Mo66 6.02 3.03 10.29; Mo73 4.46 1.40 11.96; Mo74 7.45 4.45 12.01; N82 3.01 3.02 12.33; N85 6.08 -0.01 12.11; Mo89 4.39 -1.50 12.10; Mo90 7.58 1.68 12.10; Cl97 6.73 3.10 14.07; Cl98 3.84 0.02 14.07"}, "notes_on_the_results": {"doubts": ["In r²SCAN+rVV10 this slab is slightly lower with weak magnetic moments, which may be an artefact of the functional.", "The program warned of the electronic state or energy of the lowest product (unconfirmed state).", "The program warned of the electronic state or energy of the path's start (uncompensated moments, unconfirmed state)."]}, "run_times": ["search for the step's paths with the learned potential PET-MAD and D3(BJ) (98 atoms): 715 s on 16 vCPUs (AMD EPYC).", "starts for a second search with the learned potential PET-MAD and D3(BJ) (98 atoms): 307 s on 8 vCPUs (AMD EPYC).", "searches for saddles and their ends with a learned potential, and not DFT (98 atoms): 6 s on one shared H100.", "r²SCAN+rVV10 relaxation, with the learned potential PET-MAD choosing the steps (96 atoms): 483 s on 16 vCPUs (Intel Xeon 6975P-C).", "r²SCAN+rVV10 single point, with a search for lower electronic states, 7 runs (96 to 98 atoms): 2,972 to 8,362 s each on 32 vCPUs (AMD EPYC, AMD EPYC 9755, Intel Xeon, Intel Xeon Platinum 8488C).", "r²SCAN+rVV10 relaxation of a molecule in the DFT code, with the learned potential PET-MAD choosing the steps (2 atoms): 10 s on 8 vCPUs (AMD EPYC).", "r²SCAN+rVV10 single point of a molecule in the DFT code, with a search for lower electronic states (2 atoms): 13 s on 8 vCPUs (AMD EPYC).", "r²SCAN+rVV10 search for saddles and their ends in the DFT code, with the learned potential PET-MAD choosing the steps (98 atoms): 4,837 s on 32 vCPUs (Intel Xeon).", "r²SCAN+rVV10 relaxation, with the learned potential PET-MAD choosing the steps, 4 runs (98 atoms): 1,946 to 2,931 s each on 32 vCPUs (AMD EPYC 9755).", "rev-vdW-DF2 single point, with a search for lower electronic states, 3 runs (96 to 98 atoms): 413 to 653 s each on 32 vCPUs (AMD EPYC 9755, Intel Xeon).", "RPBE single point, with a search for lower electronic states, 3 runs (96 to 98 atoms): 405 to 466 s each on 32 vCPUs (AMD EPYC, AMD EPYC 9755, Intel Xeon).", "rev-vdW-DF2 single point of a molecule in the DFT code, with a search for lower electronic states (2 atoms): 9 s on 8 vCPUs (AMD EPYC).", "RPBE single point of a molecule in the DFT code, with a search for lower electronic states (2 atoms): 5 s on 8 vCPUs (AMD EPYC).", "r²SCAN+rVV10 force constants by finite differences in the DFT code (98 atoms): 2,523 s on 32 vCPUs (AMD EPYC).", "r²SCAN+rVV10 force constants by finite differences in the DFT code (2 atoms): 23 s on 8 vCPUs (AMD EPYC).", "r²SCAN+rVV10 force constants by finite differences in the DFT code (96 atoms): 2,325 s on 16 vCPUs (Intel Xeon)."]}